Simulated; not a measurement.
{"material": "amorphous SiO₂/largely crystalline HfO₂ with an oxide layer of Tl, at 3.6×10¹⁴ cations/cm²", "family": "thinner and thicker dipole layers between amorphous silica and largely crystalline hafnia", "design": {"dopant": "Tl", "codopant": null, "share": 50, "cations": 4}, "added_cations_1e14_per_cm2": {"Tl": 3.63}, "method": "Learned potentials made this structure. NEP89 quenched the two films, and PET-MAD relaxed them, and then, with every mass set to 25 u, melted the middle of the stack at 5000 K, held it at 3200 K for 4.5 ps, cooled it to 1400 K in 9 ps and then to 100 K, and relaxed it. r²SCAN at 500 eV (PAW, Γ point, dipole correction) then relaxed it for up to 12 steps, towards 0.12 eV/Å. Atoms tagged 0 stayed where the potentials put them, and those tagged 2 moved as one body. The undoped stacks' and crystalline oxides' values were calculated beforehand in the DFT code, with the same PAW files. A threshold shift is the vacuum step of a blank, which is the same stack with a layer of HfO₂, less this stack's. The blank's layer has as many cations as this one. What HSE06 adds to the blank is taken from a blank with eight. No cell was tested for whether bonds still join the silica to the hafnia.", "check_against_measurements": "At this dose the method failed its check. With La, Al and Y, mean shifts from the blank were 0.165 V off, where predicting no shift gives 0.166, though the three came out in the measured order. From the stack with no layer, which wasn't the check's zero, they were 0.05 V off. The measured values were interpolated or scaled from other doses, and the other elements and quantities are unchecked at this one. No measured shift was compared for Tl.", "limits": "There is no silicon channel, gate metal or fixed charge, and the layer was put at the interface by hand. The potentials have no explicit long-range electrostatics. PET-MAD's energies favour large dipoles more than r²SCAN's do, so it probably exaggerates differences between layers. The slab's free faces can set its gap. The melt's height is fixed by an assumed volume for each oxide, which the added thickness mostly repeats.", "note": "This is one small glass. Its step scatters from glass to glass by 0.6 to 1.2 V, depending on the layer, so only the mean of many is a prediction. A state's shares are as the DFT code divides it among the atoms, and another division would give other shares.", "zero_of_the_shifts": "The blank only adds HfO₂ to HfO₂, which should shift nothing, yet its vacuum step lies 0.21 ± 0.05 V from that of the stack with no layer, for an unknown cause. So the zero of these shifts is unsure by about that much, and those from the blank were mostly more negative than the measured ones.", "threshold_shift_of_all_cells_V": {"mean": -0.675, "standard_error": 0.078, "cells": 127, "mean_from_the_stack_with_no_layer": -0.463}, "r2SCAN": {"vacuum_step_hafnia_less_silica_eV": -0.612, "slab_gap_eV": 3.778, "highest_filled_state_shares": {"Si": 0.03, "O": 0.56, "Hf": 0.02, "Tl": 0.4}, "lowest_empty_state_shares": {"Si": 0.13, "O": 0.39, "Hf": 0.07, "Tl": 0.41}, "threshold_shift_V": -0.55, "largest_force_left_eV_per_angstrom": 0.09, "dopants": {"Tl": {"effective_coordination_number": 4.43, "oxygen_bond_angstrom": 2.67, "share_of_its_oxygens_on_Si": 0.8, "share_of_its_oxygens_on_Hf": 0.4}}, "Si_O_Si_bridges": 45, "oxygens_on_one_Si": 6, "O_O_bonds": 0}, "structure_from_the_learned_potentials": {"cell_angstrom": [10.5, 10.5, 28.0], "elements": "Si Si O O Si O O Si O Si Si Si O O O O Si Si O O O O Si O O O O O Si O Si O O O O O Si O Si O Si O O O O O O O O O Si O Si Si Si Si O Si O O O O O Si Si O O O O O O Si O Hf O Hf O O O O O O O O O Hf O Hf Hf O O O O O O Hf Hf O Hf Hf O O O O O O Hf Hf O Hf Hf Hf O O Hf O Hf O O Hf O Hf O O Hf Hf O Hf O O O O O O Hf O O O O Hf O Hf O O Tl Tl Tl O Tl O", "tags": "011000010001101000101101010110100101011010111000000101110001111011010101222121111121211212211212111121122221112122212222222212112221112211221111111111", "positions_angstrom": [[4.136, 7.156, 6.449], [6.925, 9.856, 11.827], [7.551, 2.57, 11.179], [8.192, 3.64, 8.767], [0.783, 10.255, 6.101], [3.46, 0.611, 9.133], [5.888, 6.121, 8.667], [2.759, 6.514, 10.951], [10.328, 5.417, 8.046], [1.398, 2.364, 6.594], [1.23, 7.497, 6.02], [6.334, 7.45, 13.825], [7.882, 9.182, 10.732], [1.045, 3.868, 6.17], [2.402, 2.815, 9.998], [9.166, 0.664, 8.966], [3.33, 0.616, 7.525], [4.938, 7.411, 9.064], [7.138, 6.173, 13.401], [4.761, 0.127, 6.986], [5.721, 2.012, 12.953], [6.355, 8.73, 12.896], [5.347, 4.935, 7.645], [3.332, 1.039, 11.732], [4.253, 4.158, 8.554], [5.541, 7.434, 15.144], [7.31, 9.97, 7.202], [1.411, 6.558, 9.97], [8.555, 7.716, 10.685], [4.71, 5.647, 6.33], [8.597, 3.49, 10.353], [0.608, 2.029, 7.975], [0.932, 1.259, 5.465], [1.04, 0.633, 10.246], [3.703, 7.352, 8.008], [3.351, 4.976, 10.943], [5.804, 9.42, 7.27], [4.898, 2.77, 10.625], [8.512, 5.974, 12.385], [8.168, 1.87, 6.82], [10.473, 1.502, 9.359], [9.794, 10.191, 6.697], [7.776, 0.422, 12.698], [5.697, 0.151, 11.144], [2.382, 6.884, 12.448], [0.265, 6.257, 5.576], [1.03, 7.616, 7.649], [5.348, 8.243, 6.202], [2.071, 10.156, 7.119], [5.714, 8.797, 8.774], [7.937, 3.423, 7.194], [10.035, 2.724, 10.307], [8.584, 0.428, 7.444], [2.545, 1.224, 10.31], [3.747, 3.738, 10.012], [10.193, 5.615, 15.182], [6.418, 3.913, 7.017], [10.377, 4.962, 6.483], [2.784, 7.264, 5.592], [4.111, 7.37, 10.464], [9.43, 7.382, 12.064], [8.98, 4.681, 11.412], [8.279, 2.724, 13.813], [0.256, 6.779, 8.814], [4.916, 1.501, 11.635], [7.499, 6.555, 11.006], [2.973, 2.084, 6.896], [9.481, 7.591, 9.371], [0.846, 8.879, 5.25], [9.422, 5.509, 13.756], [8.918, 4.305, 6.239], [7.371, 2.042, 12.729], [3.524, 0.354, 22.686], [10.144, 7.352, 21.223], [6.01, 2.102, 20.923], [8.435, 5.623, 18.518], [6.008, 5.601, 20.93], [4.637, 7.346, 19.009], [9.544, 5.715, 16.73], [7.343, 3.865, 18.879], [7.048, 9.159, 17.021], [4.46, 5.519, 17.081], [0.758, 9.1, 20.93], [1.631, 5.597, 17.248], [0.756, 5.603, 20.936], [0.664, 7.471, 17.32], [9.827, 2.036, 17.14], [2.231, 2.103, 22.315], [5.883, 0.36, 17.49], [8.772, 3.851, 22.691], [8.733, 2.107, 20.727], [9.833, 9.179, 17.125], [9.872, 0.356, 19.107], [3.486, 2.109, 20.731], [7.351, 0.356, 18.893], [10.143, 3.852, 21.22], [3.244, 2.079, 18.599], [0.502, 4.197, 15.306], [0.698, 3.723, 17.351], [8.449, 2.116, 18.605], [6.008, 9.101, 20.928], [2.145, 3.785, 18.841], [9.872, 3.938, 18.944], [3.484, 9.1, 20.734], [3.522, 3.851, 22.689], [8.73, 5.601, 20.734], [2.23, 5.601, 22.32], [3.24, 9.103, 18.601], [2.11, 0.342, 18.938], [8.446, 9.09, 18.576], [2.23, 9.1, 22.318], [0.652, 0.329, 17.539], [8.772, 0.354, 22.681], [8.771, 7.352, 22.693], [7.479, 9.1, 22.316], [9.865, 7.281, 18.965], [10.147, 0.352, 21.214], [6.331, 3.85, 22.741], [3.481, 5.601, 20.733], [7.481, 2.103, 22.311], [3.521, 7.351, 22.688], [4.896, 0.352, 21.216], [6.333, 0.354, 22.741], [1.081, 3.85, 22.747], [3.163, 5.609, 18.617], [7.479, 5.6, 22.318], [6.935, 5.563, 17.056], [5.855, 3.838, 17.484], [1.084, 0.353, 22.741], [1.081, 7.354, 22.75], [6.331, 7.352, 22.743], [4.597, 2.094, 17.099], [4.649, 0.376, 19.095], [1.817, 9.169, 17.031], [4.893, 3.851, 21.215], [8.733, 9.098, 20.733], [4.65, 3.832, 19.091], [2.115, 7.412, 18.823], [0.759, 2.104, 20.928], [4.894, 7.35, 21.217], [7.05, 2.103, 17.056], [5.83, 7.377, 17.303], [7.33, 7.354, 18.764], [1.81, 2.017, 17.046], [0.96, 8.62, 13.264], [3.1, 5.521, 14.553], [9.547, 1.033, 14.801], [4.588, 9.191, 17.13], [0.517, 3.472, 12.803], [0.58, 6.99, 15.224]]}, "structure_after_r2SCAN": {"cell_angstrom": [10.5, 10.5, 28.0], "elements": "Si Si O O Si O O Si O Si Si Si O O O O Si Si O O O O Si O O O O O Si O Si O O O O O Si O Si O Si O O O O O O O O O Si O Si Si Si Si O Si O O O O O Si Si O O O O O O Si O Hf O Hf O O O O O O O O O Hf O Hf Hf O O O O O O Hf Hf O Hf Hf O O O O O O Hf Hf O Hf Hf Hf O O Hf O Hf O O Hf O Hf O O Hf Hf O Hf O O O O O O Hf O O O O Hf O Hf O O Tl Tl Tl O Tl O", "tags": "011000010001101000101101010110100101011010111000000101110001111011010101222121111121211212211212111121122221112122212222222212112221112211221111111111", "positions_angstrom": [[4.136, 7.156, 6.449], [7.014, 9.988, 11.807], [7.513, 2.694, 11.212], [8.192, 3.64, 8.767], [0.783, 10.255, 6.101], [3.46, 0.611, 9.133], [5.888, 6.121, 8.667], [2.763, 6.539, 10.929], [10.328, 5.417, 8.046], [1.398, 2.364, 6.594], [1.23, 7.497, 6.02], [6.342, 7.505, 13.689], [7.971, 9.333, 10.696], [1.045, 3.868, 6.17], [2.409, 2.822, 9.994], [9.166, 0.664, 8.966], [3.33, 0.616, 7.525], [4.938, 7.411, 9.064], [7.129, 6.22, 13.267], [4.761, 0.127, 6.986], [5.678, 2.035, 12.973], [6.466, 8.831, 12.846], [5.347, 4.935, 7.645], [3.338, 1.038, 11.724], [4.253, 4.158, 8.554], [5.487, 7.453, 14.967], [7.31, 9.97, 7.202], [1.414, 6.527, 9.949], [8.585, 7.844, 10.634], [4.71, 5.647, 6.33], [8.592, 3.525, 10.352], [0.608, 2.029, 7.975], [0.932, 1.259, 5.465], [1.041, 0.643, 10.238], [3.703, 7.352, 8.008], [3.374, 5.005, 10.913], [5.804, 9.42, 7.27], [4.892, 2.787, 10.636], [8.507, 6.066, 12.273], [8.168, 1.87, 6.82], [10.464, 1.513, 9.367], [9.794, 10.191, 6.697], [7.821, 0.568, 12.688], [5.745, 0.218, 11.118], [2.328, 6.875, 12.408], [0.265, 6.257, 5.576], [1.03, 7.616, 7.649], [5.348, 8.243, 6.202], [2.071, 10.156, 7.119], [5.714, 8.797, 8.774], [7.937, 3.423, 7.194], [10.016, 2.721, 10.331], [8.584, 0.428, 7.444], [2.546, 1.225, 10.31], [3.756, 3.744, 10.008], [10.235, 5.644, 15.0], [6.418, 3.913, 7.017], [10.377, 4.962, 6.483], [2.784, 7.264, 5.592], [4.105, 7.398, 10.459], [9.446, 7.465, 11.994], [8.985, 4.809, 11.263], [8.13, 2.931, 13.866], [0.256, 6.779, 8.814], [4.915, 1.517, 11.642], [7.492, 6.708, 10.906], [2.973, 2.084, 6.896], [9.511, 7.657, 9.324], [0.846, 8.879, 5.25], [9.417, 5.569, 13.615], [8.918, 4.305, 6.239], [7.331, 2.162, 12.771], [3.577, 0.411, 22.443], [10.197, 7.408, 20.98], [6.063, 2.159, 20.68], [8.474, 5.679, 18.313], [6.061, 5.658, 20.687], [4.681, 7.396, 18.778], [9.614, 5.714, 16.543], [7.397, 3.917, 18.656], [7.109, 9.191, 16.781], [4.515, 5.569, 16.855], [0.812, 9.157, 20.687], [1.718, 5.647, 16.995], [0.81, 5.66, 20.693], [0.725, 7.537, 17.102], [9.885, 2.083, 16.869], [2.284, 2.16, 22.072], [5.95, 0.416, 17.248], [8.826, 3.908, 22.448], [8.786, 2.164, 20.484], [9.9, 9.235, 16.873], [9.93, 0.416, 18.85], [3.539, 2.166, 20.488], [7.406, 0.4, 18.646], [10.197, 3.909, 20.977], [3.306, 2.138, 18.356], [0.548, 4.22, 15.078], [0.754, 3.788, 17.153], [8.51, 2.164, 18.359], [6.062, 9.158, 20.684], [2.192, 3.843, 18.618], [9.924, 3.977, 18.718], [3.538, 9.157, 20.491], [3.575, 3.908, 22.446], [8.784, 5.658, 20.491], [2.283, 5.658, 22.076], [3.293, 9.168, 18.362], [2.16, 0.4, 18.693], [8.509, 9.146, 18.328], [2.283, 9.157, 22.075], [0.717, 0.388, 17.289], [8.826, 0.411, 22.438], [8.824, 7.409, 22.45], [7.532, 9.157, 22.072], [9.92, 7.338, 18.724], [10.2, 0.409, 20.971], [6.384, 3.907, 22.497], [3.534, 5.658, 20.49], [7.534, 2.16, 22.068], [3.574, 7.408, 22.445], [4.95, 0.409, 20.973], [6.387, 0.411, 22.498], [1.134, 3.907, 22.504], [3.22, 5.663, 18.396], [7.532, 5.657, 22.075], [6.997, 5.632, 16.838], [5.933, 3.886, 17.257], [1.137, 0.41, 22.498], [1.134, 7.411, 22.507], [6.384, 7.409, 22.5], [4.656, 2.156, 16.857], [4.702, 0.44, 18.843], [1.883, 9.226, 16.783], [4.946, 3.908, 20.972], [8.786, 9.155, 20.489], [4.701, 3.889, 18.844], [2.165, 7.47, 18.586], [0.812, 2.16, 20.684], [4.947, 7.406, 20.974], [7.108, 2.162, 16.847], [5.889, 7.44, 17.108], [7.383, 7.418, 18.557], [1.871, 2.086, 16.813], [1.021, 8.716, 13.23], [3.244, 5.444, 14.595], [10.048, 1.728, 14.362], [4.648, 9.246, 16.906], [0.938, 4.127, 12.342], [0.616, 7.022, 15.033]]}, "run_times": ["melt and quench of 2 cells with the learned potential PET-MAD, 64 runs (150 atoms): 1,851 to 4,333 s each on 4 vCPUs (AMD EPYC, Intel Xeon).", "r²SCAN relaxation, 127 runs (150 atoms): 107 to 1,980 s each on 16 vCPUs (AMD EPYC, Intel Xeon).", "HSE06 single point, 4 runs (150 atoms): 478 to 861 s each on 16 vCPUs (AMD EPYC, Intel Xeon)."]}